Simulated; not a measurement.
{"formula": "Ba2CuAu6Ge", "space_group": "R-3m", "property": "electric field gradients and quadrupole couplings", "method": {"name": "r²SCAN", "program": "dft", "known_error": "These runs use's own PAW data, which differ from the ground state's."}, "notes": ["The gradients are for atoms at rest. Vzz is the tensor's principal value of largest size. A coupling is the size of eQVzz/h, for the isotope's tabulated quadrupole moment Q (Stone, IAEA, INDC(NDS)-0833, 2021).", "Spin–orbit coupling is left out, which can move the gradients at and beside Au. In our tests it moved some heavy elements' by next to nothing, and Bi's in Bi₂Se₃ by over half."], "caution": "Some of these results are doubtful; see the notes after them.", "structure": {"cell": {"a": 6.842, "c": 17.838}, "sites": [["Ba", "6c", 0, 0, 0.2815], ["Cu", "3a", 0, 0, 0], ["Au", "18h", 0.1402, 0.8598, 0.1068], ["Ge", "3b", 0, 0, 0.5]], "relaxed_in": "r²SCAN", "starting_structure": "a calculated one from the Alexandria database"}, "values": {"sites": {"Ba": {"Vzz_1e21_V_per_m2": -1.37, "asymmetry": 0.04, "isotope": "137Ba", "quadrupole_coupling_size_MHz": 7.82, "highest_NQR_line_MHz": 3.91}, "Cu": {"Vzz_1e21_V_per_m2": -2.86, "asymmetry": 0.01, "isotope": "63Cu", "quadrupole_coupling_size_MHz": 15.2, "highest_NQR_line_MHz": 7.61}, "Au": {"Vzz_1e21_V_per_m2": -27.2, "asymmetry": 0.21, "Vzz_axis": "towards a neighbouring Ge", "isotope": "197Au", "quadrupole_coupling_size_MHz": 360, "highest_NQR_line_MHz": 181}, "Ge": {"Vzz_1e21_V_per_m2": 3.17, "asymmetry": 0.02, "isotope": "73Ge", "quadrupole_coupling_size_MHz": 15.0, "highest_NQR_line_MHz": 2.5}}}, "ground_state": {"method": "r²SCAN", "program": "dft", "energy_above_hull_meV_per_atom": 66, "magnetic_order": "none"}, "notes_on_the_results": {"notes": ["By Löwdin's projections in the DFT code, Au's d orbitals hold 9.71 electrons, and dxy + dx²−y² − (dxz + dyz)/2 − dz² is +0.09, with z along the axis of Vzz. These counts move charge from anions to cations, so they compare only between sites with like neighbours, and to about 0.03 electron. A positive imbalance makes Vzz more positive, but uneven p orbitals, which aren't counted, often outweigh it.", "The gradient at Au is less sure than the known error says. Those of linear gold(I) were 11 to 38% too small, and those of square-planar gold(III) up to 1.9 mm/s off, most of all where the measured one is near zero.", "At Ba, Cu and Ge, a coarser mesh of k-points may change the gradient by up to a quarter, or by 0.04 × 10²¹ V/m² where it is small.", "The remaining notes are on the crystal's structure and ground state.", "The crystal's relaxation began in space group C2/m with 10 atoms in the primitive cell, and ended within 0.03 Å of the higher symmetry of space group R-3m."]}, "run_times": {"this_property": ["r²SCAN single point with electric field gradients (10 atoms, 12×12×12 k-mesh): 51 s on 16 vCPUs (Intel Xeon).", "r²SCAN single point with electric field gradients on a coarser k-mesh as a check (10 atoms, 800 k-points): 80 s on 16 vCPUs (Intel Xeon).", "r²SCAN single point (10 atoms, 384 k-points): 38 s on 16 vCPUs (Intel Xeon).", "Together these used 45 vCPU-minutes."]}}